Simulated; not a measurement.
{"formula": "Ni2ZrSn", "space_group": "Fm-3m", "property": "sound speeds, the Debye temperature, and rough estimates of the thermal conductivity", "method": {"name": "Christoffel's equation for sound, starting from the crystal as relaxed in r²SCAN", "program": "VASP 6.6.1", "run_in": "r²SCAN", "by_quantity": ["Debye temperature, longitudinal speed of sound, transverse speed of sound: r²SCAN, from the elastic constants"], "in_general": "The elastic constants, from strained cells in the ground state's own method, give the speeds and the Debye temperature. Cahill's model gives the conductivity of a glass, and Slack's formula a rough one for the crystal, with no scattering calculated and the anharmonicity guessed from Poisson's ratio. In our test on 51 measured crystals, with r²SCAN's elastic constants, Slack's was typically off by a factor of 2.6, either way. The ground state's own program gives the stresses. Our own scripts fit the elastic constants to them, and apply the published formulas."}, "values": {"longitudinal_sound_speed_of_a_polycrystal_in_km/s": 5.14, "shear_sound_speed_of_a_polycrystal_in_km/s": 2.47, "Debye_mean_of_the_sound_speeds_in_km/s": 2.75, "highest_sound_speed_in_any_direction_in_km/s": 5.46, "lowest_sound_speed_in_any_direction_in_km/s": 1.9, "acoustic_impedance_of_a_polycrystal_in_MRayl": 45.5, "Debye_temperature_from_the_elastic_constants_in_K": 329, "least_lattice_thermal_conductivity_at_300_K_by_Cahill's_model_in_W/(m_K)": 0.82, "lattice_thermal_conductivity_at_300_K_by_Slack's_formula_in_W/(m_K)": null}, "structure": {"cell": {"a": 6.264}, "sites": [["Ni", "8c", 0.25, 0.25, 0.25], ["Zr", "4a", 0, 0, 0], ["Sn", "4b", 0.5, 0.5, 0.5]], "relaxed_in": "r²SCAN", "starting_structure": "a measured one from the Crystallography Open Database"}, "notes_on_the_results": {"notes": ["Sound, from the elastic constants by VASP's r²SCAN: in a polycrystal 5.14 km/s lengthwise and 2.47 in shear, from a bulk modulus of 162 GPa, a shear modulus of 54.0 GPa and a density of 8.84 g/cm³. Its acoustic impedance is 45.5 MRayl.", "The three waves' speeds in km/s are 4.81, 2.94 and 2.94 along a. Over all directions they range from 1.90 to 5.46.", "Debye temperature: 329 K, from a mean speed of 2.75 km/s, which is over the single crystal's directions and weights the slowest waves most.", "Cahill's model gives 0.82 W/(m K) at 300 K for the conductivity that its lattice would have as a glass, which is roughly the least that it could have.", "In r²SCAN it is a metal, whose electrons carry and scatter heat, so Slack's estimate is left out."]}, "run_times": {"this_calculation": ["The learned potential PET-OMat, finite-difference Hessian to precondition DFT's relaxation, 2 runs (4 atoms): 8 to 10 s each on 4 vCPUs (Intel Xeon).", "VASP, r²SCAN relaxation in a fixed cell for the elastic constants (4 atoms, 17×17×17 k-mesh, 3 steps): 13 min on 32 vCPUs (Intel Xeon).", "VASP, r²SCAN relaxation in a fixed cell for the elastic constants (4 atoms, 17×17×17 k-mesh, 2 steps): 16 min on 16 vCPUs (Intel Xeon).", "Together these used 11 vCPU-hours."]}}